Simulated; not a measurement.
{"reaction": "Pt(MeCp)Me3 + HF → PtMe3F + MeCpH", "what": "Exchange of MeCp in trimethyl(methylcyclopentadienyl)platinum with HF, in the gas", "ligands": {"MeCp": "methylcyclopentadienyl", "Me": "methyl"}, "about": "Each species is calculated as one uncharged molecule in vacuum, in its lowest form found, whatever its form in a real solid, liquid or vapour. Molecules are chosen to fill series, and some have never been made.", "series": ["Exchange of MeCp in Pt(MeCp)Me3 with a co-reactant, in the gas"], "method": {"program": "The DFT code, in Gaussian basis sets, with all electrons and scalar relativity (X2C).", "structures": "Shapes, conformers and spins were searched with the learned potential OrbMol-v2. The lowest few of each spin were then relaxed in PBE0-D3(BJ), which also gave the harmonic vibrations. That used x2c-TZVPPall on C and H, and the energies' basis on other atoms.", "energies": "Single points on those structures, each with a search for lower electronic states, in x2c-TZVPPall (quadruple zeta from K on) with added diffuse functions, and with no counterpoise correction. Open shells are unrestricted, and so is a singlet where that lowers it. Each species has the spin that is lowest in ωB97M-V, which is the main method. ωB97M(2) is a double hybrid. Its second-order term can fail badly for a partly filled d shell, above all in the first row.", "CCSD(T)": "On restricted Hartree–Fock orbitals, in x2c-TZVPPall, plus MP2's change on going to x2c-QZVPPall with added diffuse functions. Hf to Hg instead have cc-pwCVTZ-PP and cc-pwCVQZ-PP, with core potentials. The valence is correlated, with any shells just under it, and the rest is frozen. It isn't extrapolated to a complete basis.", "thermal_terms": "An ideal gas at 1 bar, of rigid rotors with PBE0-D3(BJ)'s unscaled harmonic vibrations. The entropy of modes under about 100 cm⁻¹ is damped by Grimme's formula. Only one conformer counts, so entropies and free energies of floppy molecules are rough. All the methods share these terms, and the spin–orbit shift.", "charges_and_bond_orders": "Intrinsic charges and spin populations come from the DFT code's own form of intrinsic atomic orbitals, and bond orders are Wiberg–Mayer indices in similar orbitals.", "spin_orbit_coupling": "Its shift is that of self-consistent two-component PBE0, in a triple-zeta basis with spin–orbit core potentials on heavy atoms. A light degenerate radical has its first-order lowering instead, and a free F, Cl or Br atom has its hydride's shift plus that lowering (an atom's from the DFT code's built-in PBE atom)."}, "check_against_measurements": "This reaction counts as unchecked, as the check had too few cases like it. On 30 measured exchange enthalpies (nearly all the mean, per ligand, of replacing all of a centre's halides, methyls or hydrides with HF or water), ωB97M-V is off by a mean of 5 kJ/mol (11%), and passes the marks that were set beforehand.", "check_of_the_search": "Of 139 random reactions that were searched again, with 2.5 times the effort and other random starts, 0 of 263 species and 2 of 32 saddles came out over 4 kJ/mol lower. The largest fall in a barrier was 41 kJ/mol (13%). The reaction enthalpies moved by a mean of 0.1 kJ/mol (0.04%). That leaves out 1 whose repeat hadn't ended.", "products_less_reactants": {"enthalpy_at_298_K_kJ_per_mol": {"ωB97M-V": 131.6, "PBE0-D3(BJ)": 128.8, "r²SCAN-D4": 108.7, "ωB97M(2)": 154.9, "CCSD(T)": 141.5}, "agreement": "The 5 values agree on its sign. They span 46 kJ/mol, or 35% of ωB97M-V's.", "its_parts_kJ_per_mol": {"ωB97M-V electronic energy": 134.9, "spin–orbit shift": -2.0, "PBE0-D3(BJ) zero-point energy": 1.3, "heating to 298 K": -2.6}, "PBE0-D3(BJ)_entropy_at_298_K_J_per_mol_K": 53, "ωB97M-V_Gibbs_energy_at_1_bar_kJ_per_mol": {"298 K": 116, "500 K": 105, "700 K": 95}, "D3(BJ)_dispersion's_part_of_PBE0's_value_kJ_per_mol": 19.7}, "barrier": {"path": "One step, in the reactant's spin, in which one molecule of the co-reactant binds to the centre, and passes a hydrogen to the leaving ligand's donor atom. No other mechanism was searched, and one may be faster. Any complex of the two reactants isn't calculated here. Where a Lewis acid meets a base such as NH3 or H2O, the barrier from their complex can be higher by 100 kJ/mol or more.", "search": "It's the lowest found in 16 tries with the learned potential OrbMol-v2, refined in PBE0-D3(BJ). Only the potential's own saddle, which lies close by, was followed downhill to both sides.", "check_against_measurements": "This kind of step is unchecked, as the check had no such case. A check on 9 measured activation energies (of β-hydride elimination from alkyls of B, Al and Ga, and of the decay of SiH4, Si2H6 and GeH4) missed its marks, as only 5 gave a saddle in PBE0. With ωB97M-V added for such saddles, 9 of the same cases give one, and ωB97M-V is off by a mean of 10 kJ/mol (6.3%), and most on Si2H6, whose saddle lies under its products. Its changes between like molecules are 83% off, and too few are clear for a verdict.", "notes": ["In enthalpy the saddle lies below the separate products, so parting those takes more than this barrier."], "from_the_separate_reactants_to_the_saddle_without_tunnelling": {"enthalpy_at_298_K_kJ_per_mol": {"ωB97M-V": 62.2, "PBE0-D3(BJ)": 52.2, "r²SCAN-D4": 24.8, "ωB97M(2)": 72.5, "CCSD(T)": 74.4}, "agreement": "The 5 values agree on its sign. They span 50 kJ/mol, or 80% of ωB97M-V's.", "its_parts_kJ_per_mol": {"ωB97M-V electronic energy": 71.2, "spin–orbit shift": -1.0, "PBE0-D3(BJ) zero-point energy": -3.2, "heating to 298 K": -4.9}, "PBE0-D3(BJ)_entropy_at_298_K_J_per_mol_K": -147, "ωB97M-V_Gibbs_energy_at_1_bar_kJ_per_mol": {"298 K": 106, "500 K": 137, "700 K": 168}, "D3(BJ)_dispersion's_part_of_PBE0's_value_kJ_per_mol": -6.1}, "saddle_in_PBE0-D3(BJ)": {"imaginary_wavenumber_cm⁻¹": 812, "breaking": [{"bond": "F–H", "length_Å": 1.229, "order": 0.32}, {"bond": "Pt–C", "length_Å": 3.144, "order": 0.0}], "forming": [{"bond": "C–H", "length_Å": 1.313, "order": 0.45}, {"bond": "Pt–F", "length_Å": 2.144, "order": 0.18}], "moving_hydrogen's_intrinsic_charge_e": 0.35, "centre's_intrinsic_charge_e": 1.03, "atoms_Å": "Pt 0.000 0.000 0.000; C -2.836 0.862 1.049; C -2.640 1.314 -0.311; C -2.795 2.717 -0.769; C -2.190 0.242 -1.065; C -2.187 -0.941 -0.227; C -2.599 -0.565 1.036; H -3.519 1.343 1.739; H -2.527 2.825 -1.820; H -2.161 3.387 -0.183; H -3.826 3.056 -0.640; H -1.991 0.268 -2.127; H -1.997 -1.949 -0.562; H -2.692 -1.220 1.890; C 1.475 -0.766 1.152; H 1.709 -0.033 1.923; H 2.367 -1.012 0.578; H 1.070 -1.673 1.605; C 1.420 1.268 -0.674; H 1.464 2.091 0.039; H 1.088 1.625 -1.651; H 2.399 0.801 -0.771; C 0.528 -1.313 -1.440; H -0.093 -1.181 -2.328; H 1.572 -1.183 -1.727; H 0.398 -2.334 -1.073; F -0.439 1.391 1.570; H -1.657 1.251 1.477"}}, "rates": {"method": "Transition-state theory for this one path, with no tunnelling or recrossing, for a free precursor molecule in 100 Pa of the co-reactant. It's capped where the step or its reverse would outrun the collisions of hard spheres 5 Å across. Where the two bind by over about 90 kJ/mol, most of the precursor can be held as their complex, and reacts more slowly than this. It's the forward rate alone, in the high-pressure limit, so a small molecule at a reactor's pressure can be far slower, and a surface far faster. The rates aren't checked against measurements, and an error of 10 kJ/mol changes one 8-fold at 300 °C. The methods share their entropies, whose error can be tenfold too, and isn't in the spread.", "200 °C": {"log10_of_the_rate_per_s": {"ωB97M-V": -5.0, "PBE0-D3(BJ)": -4.7, "r²SCAN-D4": -2.5, "ωB97M(2)": -7.6, "CCSD(T)": -6.1}, "spread_across_methods_in_powers_of_ten": 5.1, "in_ωB97M-V": {"set_by": "the products' parting", "ΔH_kJ_per_mol": 129, "log10_of_the_prefactor_of_exp(−ΔH/RT)_per_s": 9.2}}, "300 °C": {"log10_of_the_rate_per_s": {"ωB97M-V": -3.5, "PBE0-D3(BJ)": -2.5, "r²SCAN-D4": -0.5, "ωB97M(2)": -4.7, "CCSD(T)": -4.6}, "spread_across_methods_in_powers_of_ten": 4.2, "in_ωB97M-V": {"set_by": "the saddle", "ΔH_kJ_per_mol": 61, "log10_of_the_prefactor_of_exp(−ΔH/RT)_per_s": 2.1}}, "400 °C": {"log10_of_the_rate_per_s": {"ωB97M-V": -2.6, "PBE0-D3(BJ)": -1.8, "r²SCAN-D4": 0.3, "ωB97M(2)": -3.4, "CCSD(T)": -3.5}, "spread_across_methods_in_powers_of_ten": 3.8, "in_ωB97M-V": {"set_by": "the saddle", "ΔH_kJ_per_mol": 61, "log10_of_the_prefactor_of_exp(−ΔH/RT)_per_s": 2.2}}}, "species": [{"species": "Pt(MeCp)Me3", "name": "trimethyl(methylcyclopentadienyl)platinum", "formula": "C9H16Pt", "spin": "singlet", "spins_tried": ["singlet", "triplet", "quintet"], "starts_relaxed": {"by the learned potential": 36, "by DFT, until clearly higher": 7}, "in_PBE0-D3(BJ)": {"bonds_to_the_centre": [{"ligand": "MeCp", "count": 1, "binds": "by 5 of its 5 possible donor atoms", "distances_Å": {"Pt–C": [2.305, 2.306, 2.306, 2.31, 2.331]}, "sum_of_those_bonds'_orders": 0.84, "ligand's_intrinsic_charge_e": -0.41}, {"ligand": "Me", "count": 3, "distances_Å": {"Pt–C": 2.051}, "bond_order": 0.72, "relaxed_force_constant_N_per_m": 253, "ligand's_intrinsic_charge_e": -0.2}], "angles_degrees": {"C–Pt–C": [85, 86], "C–Pt–MeCp": [128, 129]}, "centre's_charge_e": {"intrinsic": 1.02, "Bader": 0.53}, "dipole_moment_D": 1.99, "highest_filled_level_eV": -6.24, "orbital_gap_eV": 6.01, "zero_point_energy_kJ_per_mol": 584.1, "entropy_at_298_K_J_per_mol_K": 484, "strongest_harmonic_infrared_bands_[cm⁻¹,km/mol]": [[815, 83], [1473, 24], [3040, 141], [3129, 55], [3145, 80]], "atoms_Å": "Pt 0.000 0.000 0.000; C -1.848 0.809 1.115; C -1.958 1.242 -0.238; C -1.990 2.653 -0.708; C -2.054 0.085 -1.054; C -2.035 -1.066 -0.203; C -1.914 -0.617 1.128; H -1.780 1.452 1.977; H -1.656 2.732 -1.743; H -1.352 3.290 -0.095; H -3.008 3.049 -0.654; H -2.158 0.082 -2.127; H -2.102 -2.093 -0.524; H -1.858 -1.244 2.004; C 1.379 -0.517 1.428; H 1.136 0.001 2.357; H 2.390 -0.243 1.129; H 1.342 -1.595 1.596; C 1.289 1.523 -0.463; H 1.301 2.246 0.355; H 0.936 2.013 -1.373; H 2.304 1.166 -0.630; C 1.155 -1.132 -1.264; H 1.014 -0.791 -2.291; H 2.212 -1.060 -1.012; H 0.849 -2.177 -1.187"}}, {"species": "HF", "name": "hydrogen fluoride", "formula": "HF", "smiles": "F", "spin": "singlet"}, {"species": "PtMe3F", "name": "fluorotrimethylplatinum", "formula": "C3H9FPt", "spin": "singlet", "spins_tried": ["singlet", "triplet", "quintet"], "starts_relaxed": {"by the learned potential": 30, "by DFT, until clearly higher": 3}, "in_PBE0-D3(BJ)": {"bonds_to_the_centre": [{"ligand": "Me", "count": 1, "distances_Å": {"Pt–C": 2.024}, "bond_order": 0.7, "relaxed_force_constant_N_per_m": 275, "ligand's_intrinsic_charge_e": -0.3}, {"ligand": "Me", "count": 2, "distances_Å": {"Pt–C": 1.985}, "bond_order": 0.91, "relaxed_force_constant_N_per_m": 287, "ligand's_intrinsic_charge_e": -0.01}, {"ligand": "F", "count": 1, "distances_Å": {"Pt–F": 1.995}, "bond_order": 0.31, "relaxed_force_constant_N_per_m": 276, "ligand's_intrinsic_charge_e": -0.72}], "angles_degrees": {"C–Pt–C": [90, 98], "C–Pt–F": [95, 173]}, "centre's_charge_e": {"intrinsic": 1.04, "Bader": 0.73}, "dipole_moment_D": 3.36, "highest_filled_level_eV": -7.45, "orbital_gap_eV": 5.19, "zero_point_energy_kJ_per_mol": 293.5, "entropy_at_298_K_J_per_mol_K": 398, "strongest_harmonic_infrared_bands_[cm⁻¹,km/mol]": [[524, 155], [1266, 51], [3004, 25], [3077, 22], [3099, 23]], "atoms_Å": "Pt 0.000 0.000 0.000; C -0.230 0.932 1.781; H -0.914 0.355 2.414; H 0.735 0.987 2.298; H -0.625 1.948 1.708; C 0.942 1.599 -0.704; H 0.444 2.521 -0.415; H 0.979 1.471 -1.786; H 1.947 1.561 -0.274; C -1.843 0.533 -0.508; H -2.506 -0.138 0.047; H -2.051 1.567 -0.246; H -1.920 0.355 -1.580; F 0.311 -1.123 -1.620"}}, {"species": "MeCpH", "name": "1-methylcyclopentadiene", "formula": "C6H8", "smiles": "CC1=CC=CC1", "spin": "singlet"}], "run_times": ["search over shapes, conformers and spins, with the learned potential OrbMol-v2, 4 runs (2 to 26 atoms): 10 to 214 s each on 4 vCPUs (AMD EPYC).", "PBE0-D3(BJ) relaxations and vibrations, in the DFT code (26 atoms): 397 s on 16 vCPUs (AMD EPYC).", "single points in four functionals, with PBE0's charges and bond orders, in the DFT code, 2 runs (26 to 28 atoms): 122 to 159 s each on 16 vCPUs (AMD EPYC).", "PBE0-D3(BJ) relaxations and vibrations, in the DFT code, 2 runs (2 to 14 atoms): 4 to 38 s each on 4 vCPUs (AMD EPYC).", "single points in four functionals, with PBE0's charges and bond orders, in the DFT code, 2 runs (2 to 14 atoms): 9 to 54 s each on 4 vCPUs (AMD EPYC).", "PBE0-D3(BJ) relaxations and vibrations, in the DFT code (14 atoms): 186 s on 8 vCPUs (AMD EPYC).", "single points in four functionals, with PBE0's charges and bond orders, in the DFT code (14 atoms): 89 s on 8 vCPUs (AMD EPYC).", "PBE0 single points without and with spin–orbit coupling, in the DFT code, 2 runs (26 to 28 atoms): 18 to 30 s each on 8 vCPUs (AMD EPYC).", "CCSD(T) in a triple-zeta basis, and MP2 in a quadruple-zeta one, in the DFT code (26 atoms): 40 s on one H200.", "PBE0 single points without and with spin–orbit coupling, in the DFT code, 3 runs (2 to 14 atoms): 3 to 8 s each on 4 vCPUs (AMD EPYC).", "CCSD(T) in a triple-zeta basis, and MP2 in a quadruple-zeta one, in the DFT code (2 atoms): 3 s on 4 vCPUs (AMD EPYC).", "CCSD(T) in a triple-zeta basis, and MP2 in a quadruple-zeta one, in the DFT code, 2 runs (14 atoms): 27 to 81 s each on 16 vCPUs (AMD EPYC).", "search for the saddle point, with the learned potential OrbMol-v2 (28 atoms): 629 s on 4 vCPUs (AMD EPYC).", "PBE0-D3(BJ) saddle search and vibrations, in the DFT code (28 atoms): 160 s on 16 vCPUs (AMD EPYC).", "CCSD(T) in a triple-zeta basis, and MP2 in a quadruple-zeta one, in the DFT code (28 atoms): 62 s on one H100."]}